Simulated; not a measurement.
{"step": "O–H + H′₂ → O–H′ + HH′", "site": "a dangling bond on O, backed by two Hf", "place": "1.2 Å into the amorphous HfO₂ from interface 2, monolayer WSe₂ over amorphous HfO₂", "stack": "amorphous HfO₂ on monolayer WSe₂", "series": ["the step X–H + H′₂ → X–H′ + HH′ (X is the site's own atom), at the dangling bonds in a stack of amorphous HfO₂ on monolayer WSe₂"], "model": "The clean cell has 210 atoms and is 13.2 × 11.4 Å in the plane. It repeats 6 Å of monolayer WSe₂ and 14 Å of amorphous HfO₂, with no vacuum. The periodic stack alternates unstrained monolayer WSe₂ with amorphous HfO₂, whose outermost O atoms are 12 Å apart, across van der Waals gaps. Two Se atoms have weak bonds, of 3.2 and 3.3 Å, to exposed Hf. The oxide's faces have 2.7 hydroxyl groups per nm². The oxide was melted and quenched alone, between flat walls, on the learned potential NEP89, and then annealed on the learned potential PET-MAD, while a restraint kept the film from polarising along the normal. This one was chosen from 8 that r²SCAN+rVV10 relaxed, by their energies, gaps, built-in fields and odd coordinations. r²SCAN+rVV10 aged it by keeping whichever of 126 local disturbances lowered it, and relaxed its atoms and its period. It is one model of many possible local structures.", "method": "Plane-wave PAW DFT in our DFT code, with waves that fade out about a cutoff of 510 eV and end at 561, the one k-point (¼, ¼, ¼) and 0.01 eV of Gaussian smearing. A model of springs sketched routes for this step, with its possible partners and the sides from which they meet. PET-MAD and another learned potential followed those, and proposed 2 routes. The meta-GGA r²SCAN took a single point at each one's top, and relaxed the ends of each, with all atoms free in a fixed lattice. It ran a climbing-image nudged elastic band of five inner images on 1 of them. The screened hybrid HSE06 then relaxed that route's ends and band again. The values in the double range-separated hybrid HISS are single points on HSE06's structures. The values in the GGA RPBE are single points on r²SCAN's structures. In this stack r²SCAN has rVV10 and HSE06 has D3(BJ), and the others have no dispersion. The periodic images of each stage's fitted dipole are removed by this study's own model of layered dielectrics. In the model that corrects for periodic images, the sheet has its bulk crystal's permittivities over one layer's spacing, and a further 0.6 Å of vacuum, with smoothed edges, parts it from the insulator on each side. That width was fitted to the far atoms' potentials in 58 charged states of such stacks with glasses, and in five with h-BN. Every functional's start, top and end were solved with a search for lower electronic states. This is one step at one site of one model, and another mechanism can be lower. The energies have no vibrations, tunnelling or temperature.", "known_errors": "Against 10 measured activation energies of H₂'s reaction with dangling bonds and of the H's loss, with zero-point terms, HSE06 was 0.35 eV off on average (16% of their size). That missed our marks, but beat predicting no change between like cases. The others' mean misses were: HISS 0.36 eV (17%), r²SCAN 0.39 eV (18%). At the Si and Ge of a channel, its barriers counted from H₂ in the gas were on average 0.33 eV too low (21%), and its energies to free an H atom 0.48 eV too high (18%). Some of the measured barriers count from H₂ dissolved in the oxide, which could move that first error by 0.1 eV (6%) either way. Those are all in Si, SiGe, SiC or SiO₂, and no other material's, passivant's or step's energy was checked. In 162 cases drawn at random, a wider search from another seed found a top over 0.1 eV lower in r²SCAN for 11, by up to 1.05 eV (65% of its barrier). In 124 cases, VASP's r²SCAN barrier on the same structures differed by 0.01 eV on average (0.9%).", "notes": ["In HSE06 and r²SCAN the program warned that an end may lie above its minimum, which would make the barrier from it too low.", "In HSE06 the path passes a well of at least 0.30 eV, so it is more than one step, and only one of its tops was climbed.", "In HSE06 the path dips at least 0.11 eV under its start on that side of the top, so the barrier from that dip is higher.", "In r²SCAN the path passes a well of at least 0.26 eV, so it is more than one step, and only one of its tops was climbed."], "conventions": "The reaction energy is the end's less the start's. Each is this route's own local minimum, with the reactants or the products side by side, and their lowest form can lie well under it. Atoms keep their numbers in the clean stack, but for added ones and the site's own H, which follow those, and z runs across the layers. Each near atom is given in one periodic image, so a bond may cross the cell's edge. An IAO charge is an atom's charge in our DFT code's intrinsic atomic orbitals.", "bonds_in_HSE06": {"broken": ["O201–H211", "H212–H213"], "formed": ["O201–H212", "H211–H213"]}, "barrier_eV": {"HSE06": 1.02, "HISS": 1.19, "r²SCAN": 1.04, "RPBE": 1.03}, "reverse_barrier_eV": {"HSE06": 1.02, "HISS": 1.19, "r²SCAN": 1.04, "RPBE": 1.03}, "reaction_energy_eV": {"HSE06": 0.0, "HISS": 0.0, "r²SCAN": 0.0, "RPBE": 0.0}, "eV over the neutral passivated site alone and H₂ in the gas": {"start": {"HSE06": 0.15, "HISS": 0.33, "r²SCAN": 0.2, "RPBE": 0.7}, "top": {"HSE06": 1.17, "HISS": 1.52, "r²SCAN": 1.24, "RPBE": 1.73}, "end": {"HSE06": 0.15, "HISS": 0.33, "r²SCAN": 0.2, "RPBE": 0.7}}, "agreement_of_the_functionals": {"spread_of_the_barrier": "0.17 eV, or 17% of HSE06's barrier", "all_give_the_reaction_energy_one_sign": true}, "paths": {"HSE06": {"distance_along_it_angstrom": [0.0, 1.58, 2.82, 4.05, 5.06, 6.72, 8.71], "uncorrected_energy_eV": [0.0, 0.19, 0.11, -0.06, -0.11, 1.03, 0.0], "lengths_angstrom": {"O201–H211": [0.96, 0.97, 1.83, 2.31, 2.98, 2.26, 2.69], "O201–H212": [2.69, 2.52, 2.59, 2.95, 2.25, 1.11, 0.96], "H211–H213": [1.87, 1.77, 1.85, 2.03, 2.1, 1.16, 0.75], "H212–H213": [0.75, 0.76, 1.68, 2.39, 2.09, 1.77, 1.87]}}, "r²SCAN": {"distance_along_it_angstrom": [0.0, 1.86, 3.5, 4.53, 5.63, 6.87, 8.3], "uncorrected_energy_eV": [0.0, 1.04, -0.05, 0.01, 0.19, 0.21, 0.0], "lengths_angstrom": {"O201–H211": [0.97, 1.15, 2.24, 3.0, 2.6, 2.52, 2.7], "O201–H212": [2.7, 2.24, 2.97, 2.34, 1.84, 0.97, 0.97], "H211–H213": [1.86, 1.68, 2.1, 1.97, 1.65, 0.76, 0.75], "H212–H213": [0.75, 1.11, 2.09, 2.12, 1.82, 1.76, 1.87]}}}, "hydrogen's_vibrations_in_r²SCAN": {"moving_atoms_with_all_others_held": ["H211", "H212", "H213"], "harmonic_modes_per_cm": {"start": [290, 495, 506, 547, 561, 630, 812, 3606, 4285], "top": ["1331i", 443, 1041, 1132, 1173, 1268, 1427, 1588, 1650], "end": [290, 493, 505, 547, 560, 628, 811, 3607, 4286]}, "zero_point_energy_to_add_eV": {"barrier": {"H": -0.125, "D": -0.088}, "reverse_barrier": {"H": -0.124, "D": -0.088}, "reaction_energy": {"H": 0.0, "D": 0.0}}}, "rates": {"about": "Estimates as (kT/h) exp(−barrier/kT), with any zero-point term above, and with no entropy or tunnelling. They are for atoms that already lie as at that end, so the supply of a reactant isn't in them. A barrier under 0.15 eV has none, nor has a path with no top between its ends, or an end that is held or that lies over a dip. The isotope ratio is from the harmonic partition functions of the modes above. An error of 0.1 eV is a factor of 18 at 125 °C, and of 6 at 400 °C.", "forward at 125 °C": {"log10_per_second": {"r²SCAN": 1.3, "RPBE": 1.5}, "spread_in_decades": 0.2, "rate_over_that_with_D_for_every_moving_H": 5.3}, "forward at 400 °C": {"log10_per_second": {"r²SCAN": 6.3, "RPBE": 6.4}, "spread_in_decades": 0.1, "rate_over_that_with_D_for_every_moving_H": 3.4}, "reverse at 125 °C": {"log10_per_second": {"HSE06": 1.6, "HISS": -0.6, "r²SCAN": 1.3, "RPBE": 1.5}, "spread_in_decades": 2.2, "rate_over_that_with_D_for_every_moving_H": 5.3}, "reverse at 400 °C": {"log10_per_second": {"HSE06": 6.4, "HISS": 5.2, "r²SCAN": 6.3, "RPBE": 6.4}, "spread_in_decades": 1.2, "rate_over_that_with_D_for_every_moving_H": 3.4}}, "electrons_in_HSE06": {"gap of monolayer WSe₂, eV": 1.75, "start": {"iao_charges": {"H211": 0.38, "H212": -0.03, "H213": 0.03, "O201": -0.75}}, "top": {"iao_charges": {"H211": -0.34, "H212": 0.28, "H213": 0.28, "O201": -0.75}}, "end": {"iao_charges": {"H211": -0.03, "H212": 0.38, "H213": 0.03, "O201": -0.75}}}, "ends_in_HSE06": {"start": [{"atom": "H211", "bonds_angstrom": {"O201": 0.962}}, {"atom": "H212", "bonds_angstrom": {"H213": 0.747}}, {"atom": "H213", "bonds_angstrom": {"H212": 0.747}}, {"atom": "O201", "bonds_angstrom": {"H211": 0.962, "Hf59": 2.107, "Hf76": 2.168}, "bond_angles_degrees": [110.2, 116.1, 119.7]}], "end": [{"atom": "H211", "bonds_angstrom": {"H213": 0.747}}, {"atom": "H212", "bonds_angstrom": {"O201": 0.962}}, {"atom": "H213", "bonds_angstrom": {"H211": 0.747}}, {"atom": "O201", "bonds_angstrom": {"H212": 0.962, "Hf59": 2.108, "Hf76": 2.168}, "bond_angles_degrees": [110.1, 116.2, 119.6]}]}, "near_atoms_in_HSE06_angstrom": {"start": {"H213": [-0.99, 0.07, 0.44], "O164": [0.63, -0.4, -1.03], "H211": [-0.79, 1.92, 0.46], "H212": [-1.66, 0.33, 0.62], "O191": [-1.19, 0.77, -2.18], "O201": [-0.3, 2.53, -0.1], "Hf76": [0.76, 1.64, -1.77], "Hf54": [-1.03, -1.32, -2.12], "O114": [-2.03, -2.06, -0.52], "Se19": [-0.71, -1.41, 2.73], "Se34": [0.94, 1.45, 2.71], "O104": [2.57, 2.01, -0.86], "Hf50": [-3.13, 1.3, -1.94], "Se22": [-2.42, 1.48, 2.73], "O102": [-3.26, -0.95, -2.39], "O160": [-4.1, 0.48, -0.36], "O124": [-2.88, 3.05, -0.97], "O137": [0.9, 3.74, -1.96], "Hf59": [-1.18, 4.35, -0.69], "Hf83": [-4.25, -1.59, -0.61], "Se37": [-0.73, 4.34, 2.7], "O105": [-1.37, 4.77, -2.57], "O190": [1.92, 5.31, -0.1]}, "top, those over 0.1 Å from the start": {"H213": [0.0, 0.0, 0.0], "O164": [0.68, -0.28, -0.82], "H211": [-0.8, 0.52, 0.66], "H212": [-0.66, 1.61, 0.3], "O201": [-0.37, 2.55, -0.21], "Hf76": [0.79, 1.78, -1.79], "O114": [-2.12, -2.02, -0.48], "O124": [-2.99, 3.06, -0.9], "O137": [1.1, 3.8, -2.08], "Hf59": [-1.36, 4.31, -0.57], "O105": [-1.34, 4.71, -2.48]}, "end, those over 0.1 Å from the start": {"H211": [-1.66, 0.33, 0.62], "H212": [-0.79, 1.93, 0.46]}}, "run_times": ["r²SCAN relaxation in our DFT code (210 atoms): 117 s on 16 vCPUs (AMD EPYC).", "r²SCAN single point with a search for lower states in our DFT code, 4 runs (210 to 212 atoms): 329 to 724 s each on 32 vCPUs (AMD EPYC, Intel Xeon).", "sketches of the reaction's routes from a model of springs: 8 s on 2 vCPUs (AMD EPYC).", "searches for saddles and their ends with a learned potential, and not DFT (212 atoms): 21 s on one shared H100.", "r²SCAN single point in our DFT code, 2 runs (212 atoms): 90 to 106 s each on 16 vCPUs (AMD EPYC, AMD EPYC 9755).", "r²SCAN relaxation of a reaction's end in our DFT code, 4 runs (212 atoms): 266 to 1,401 s each on 16 vCPUs (AMD EPYC, Intel Xeon).", "search of the reaction's routes with the learned potential PET-MAD (212 atoms): 481 s on 16 vCPUs (AMD EPYC).", "r²SCAN elastic band in our DFT code (212 atoms): 2,799 s on 32 vCPUs (Intel Xeon).", "HSE06 relaxation in our DFT code (210 atoms): 37 s on one H200.", "HSE06 single point with a search for lower states in our DFT code (210 atoms): 66 s on one H200.", "HSE06 relaxation of a reaction's end in our DFT code, 2 runs (212 atoms): 362 to 527 s each on 32 vCPUs (AMD EPYC).", "HSE06 elastic band in our DFT code (212 atoms): 8,620 s on 32 vCPUs (Intel Xeon).", "HSE06 single point with a search for lower states in our DFT code, 3 runs (212 atoms): 1,626 to 1,762 s each on 32 vCPUs (AMD EPYC).", "HISS single point with a search for lower states in our DFT code, 3 runs (212 atoms): 1,702 to 5,185 s each on 32 vCPUs (AMD EPYC, Intel Xeon).", "HISS single point with a search for lower states in our DFT code (210 atoms): 122 s on one H200.", "RPBE single point with a search for lower states in our DFT code, 3 runs (212 atoms): 89 to 185 s each on 32 vCPUs (AMD EPYC, Intel Xeon).", "RPBE single point with a search for lower states in our DFT code (210 atoms): 14 s on one H100.", "r²SCAN displacements of hydrogen in our DFT code, 3 runs (212 atoms): 824 to 1,539 s each on 16 vCPUs (AMD EPYC, Intel Xeon)."]}